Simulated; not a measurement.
{"formula": "BaNpO3", "space_group": "Pnma", "property": "Mössbauer parameters", "of": {"nucleus": "237Np"}, "method": {"name": "r²SCAN", "program": "dft", "known_error": "In our tests its isomer shifts missed 6 measured ones by 6 mm/s on average, of a range of 92."}, "notes": ["The parameters are for atoms at rest. They are calculated with harder PAW data than usual. Velocities are for the γ ray of 59.54 keV. They are calculated without the U, on the structure and in the magnetic order that r²SCAN+U gave. The coupling is eQVzz, for the ground level's tabulated quadrupole moment Q of +3886 mb (Stone, IAEA, INDC(NDS)-0833, 2021).", "The isomer shift is against NpAl₂, from the density at the nucleus by a straight line that is fitted to the measured shifts of 6 sites. So few sites, of which only one is in a metal, make the known error itself unsure. The one of Np(VI) was missed by 16 mm/s when it was left out of the fit. We haven't compared this nucleus's calculated couplings with measured ones.", "Spin–orbit coupling is left out, which can move the gradients at and beside Np. In our tests it moved some heavy elements' by next to nothing, and Bi's in Bi₂Se₃ by over half.", "The gradients are those of the magnetic state, whose order, uneven filling of the orbitals or slight distortion can give a site a gradient or an asymmetry that the structure's symmetry forbids.", "The remaining notes are on the crystal's structure and ground state.", "The ground state's moments on neptunium are the spins alone, without the orbital moments that spin–orbit coupling brings. The real moments on neptunium, and their order, may be quite different, or they may vanish.", "With spin–orbit coupling a gap in r²SCAN+U is usually too narrow, so it needn't be nearer the real one than the gap without.", "r²SCAN+U can choose the wrong magnetic order, or give one to a crystal that really has none."], "caution": "The crystal's structure or ground state is in some doubt; see the notes after the results.", "structure": {"cell": {"a": 6.233, "b": 8.788, "c": 6.248}, "sites": [["Ba", "4c", 0.0197, 0.25, 0.4928], ["Np", "4a", 0, 0, 0], ["O", "4c", 0.4853, 0.25, 0.5786], ["O", "8d", 0.2241, 0.5426, 0.7245]], "relaxed_in": "r²SCAN+U (U = 1 eV on Np)", "starting_structure": "a calculated one from the Open Quantum Materials Database"}, "values": {"sites": {"Np": {"isomer_shift_mm_per_s": -9, "quadrupole_coupling_mm_per_s": null}}}, "ground_state": {"method": "r²SCAN+U", "program": "dft", "energy_above_hull_meV_per_atom": 0, "magnetic_order": "antiferromagnetic"}, "notes_on_the_results": {"notes": ["At Np the calculation gives a quadrupole coupling eQVzz of −13.78 mm/s, from Vzz = −7.04 at 44° to its shortest bond (to O) and η = 0.92, with Vzz in 10²¹ V/m².", "No quadrupole coupling is given as a value, since the f shell may be partly filled, and this calculation can't be relied on for which of its orbitals are filled.", "No hyperfine field is given, since at Np it usually comes mostly from the 5f electrons' orbital moment, which needs spin–orbit coupling.", "The remaining notes are on the crystal's structure and ground state.", "Learned potentials relaxed some other structures of this formula and put them higher, and DFT didn't calculate them, so one may still be lower.", "The electrons with a U may settle in several states, and this is the lowest that a search found in this cell."]}, "run_times": {"this_property": ["r²SCAN single point (20 atoms, 36 k-points, spin-polarised): 3.7 min on 4 vCPUs (Intel Xeon).", "r²SCAN single point (20 atoms, 120 k-points, spin-polarised): 89 s on 16 vCPUs (Intel Xeon).", "r²SCAN single point with electric field gradients (20 atoms, 120 k-points, spin-polarised, 800 eV cutoff): 1.8 min on 16 vCPUs (AMD EPYC).", "Together these used 67 vCPU-minutes."]}}